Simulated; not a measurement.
{"formula": "Fe3Ni3Pt2", "space_group": "Pmmm", "property": "Bader charges", "method": {"name": "r²SCAN, with Bader's analysis of the density", "program": "our DFT code", "known_error": "In our tests on over 100 crystals, our DFT code's and VASP's mean charges of an element differed by 0.01 e in the median, and by about 0.3 e at most, in perchlorates, where our DFT code's match a calculation with all the electrons."}, "notes": ["Sites are numbered by element in the order of the structure's list, and are given only where an element's atoms differ by 0.05 e or more.", "A Bader charge is not an oxidation state: in a salt it's usually smaller, and in an alloy it also counts how the atoms share the space.", "Our own script averages the atoms' charges, and gives any maximum of the density on a bond between two like atoms of a non-metal or metalloid to those atoms.", "Electrons between the atoms, as in an electride, count as an atom's unless the density has a maximum there.", "The values leave out spin–orbit coupling.", "The remaining notes are on the crystal's structure and ground state.", "r²SCAN can give a metal moments that are too large, or that the real one lacks, and can choose the wrong order."], "values": {"mean_charges_e": {"Fe": 0.63, "Ni": 0.04, "Pt": -1.01}, "charges_of_unlike_sites_e": {"Fe1": 0.55, "Fe2": 0.67, "Ni1": 0.08, "Ni2": -0.02, "Ni3": 0.07}, "mean_basin_volumes_Å3": {"Fe": 10.3, "Ni": 11.0, "Pt": 17.9}}, "structure": {"cell": {"a": 3.664, "b": 3.684, "c": 7.379}, "sites": [["Fe", "1a", 0, 0, 0], ["Fe", "2s", 0.5, 0, 0.2535], ["Ni", "1c", 0, 0, 0.5], ["Ni", "1f", 0.5, 0.5, 0], ["Ni", "1h", 0.5, 0.5, 0.5], ["Pt", "2r", 0, 0.5, 0.2533]], "relaxed_in": "r²SCAN", "starting_structure": "a calculated one from the Materials Project"}, "ground_state": {"method": "r²SCAN", "program": "our DFT code", "energy_above_hull_meV_per_atom": 0, "magnetic_order": "ferromagnetic"}, "run_times": {"this_property": ["Our DFT code, r²SCAN single point with Bader charges (8 atoms, 900 k-points, spin-polarised): 41 s on 16 vCPUs (AMD EPYC)."]}}